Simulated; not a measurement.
{"formula": "Zn3SeS2", "space_group": "Cc", "property": "point defect", "of": {"defect": "interstitial H"}, "method": {"name": "DD-RSH-CAM supercell at one k-point, with the atoms held where r²SCAN left them after a search in PBEsol, and corrected for its size", "program": "VASP 6.6.1, with our DFT code for the band gap and the permittivities, and pydefect 0.10.1 for the correction", "known_error": "Hydrogen's levels were 0.13 eV from measured ones on average in eight semiconductors."}, "notes": ["VASP then ran DD-RSH-CAM on four of the defect's structures and on the perfect cell, with the atoms held. Those are the states that were stable in r²SCAN or might become so, and the hybrid hasn't tested any other charge. The valence-band top is the perfect cell's highest level, moved by r²SCAN's step from its k-point to the true top, and the gap of 3.7 eV is DD-RSH-CAM's by our DFT code. DD-RSH-CAM's share of exact exchange falls from 100% at short range to 17% at long range, which is the inverse of the crystal's electronic permittivity, and is half way between at 0.4 Å.", "Only its likeliest places were calculated, so a lower one may have been missed. Only the nearest neighbours are listed, so longer bonds may be left out.", "The remaining notes are on the crystal's structure and ground state.", "The gap in r²SCAN is typically 20 to 30% too narrow, by our tests."], "values": {"host_band_gap_eV": 3.65, "stable_charges": [1, -1], "transition_levels": [{"charges": "+1/-1", "above_valence_band_eV": 2.34, "below_conduction_band_eV": 1.31}]}, "structure": {"cell": {"a": 6.712, "b": 11.63, "c": 6.71, "beta": 109.46}, "sites": [["Zn", "4a", 0, 0.0828, 0], ["Zn", "4a", 0.0152, 0.2437, 0.5009], ["Zn", "4a", 0.0183, 0.4102, 0.0132], ["Se", "4a", 0.386, 0.0848, 0.1288], ["S", "4a", 0.3857, 0.2524, 0.6301], ["S", "4a", 0.3865, 0.417, 0.1297]], "relaxed_in": "r²SCAN", "starting_structure": "a calculated one from the Alexandria database"}, "ground_state": {"method": "r²SCAN", "program": "our DFT code", "energy_above_hull_meV_per_atom": 6, "magnetic_order": "none"}, "notes_on_the_results": {"notes": ["Charges from +1 to −1 were calculated, in a supercell of 48 atoms whose images lie 10.3 Å apart. There, at one mean-value k-point, away from Γ, VASP relaxed 13 defect structures with PBEsol, and then, with r²SCAN, the best at each charge that the defect held. A relaxation stops, often at its first step in the second functional, once it is predicted to gain under 4 meV more in the first or 8 meV in the second, and that gain is counted. One that runs out of steps may have up to 50 meV left. The size correction (after Kumagai and Oba) uses a static permittivity of 8.9.", "As the Fermi level rises through the gap, the defect's charge goes from +1 to −1. (+1/−1) lies 2.34 eV above the valence-band top and 1.31 eV below the conduction-band bottom. It takes more than one electron at once (negative U), and there the charge 0 lies 0.56 eV higher.", "Counting from the valence-band top, the study from r²SCAN's energies, in HSE06's gap of 3.0 eV, has (+1/−1) at 1.87 eV. That puts (+1/−1) 1.11 eV below HSE06's conduction-band bottom.", "At a charge of +1, it has 1 S at 1.35 Å, and one Zn atom has moved 0.7 Å away from it. At a charge of −1, it has 2 Zn at 1.74 to 1.78 Å."]}, "run_times": {"this_property": ["Our DFT code, r²SCAN DFPT permittivity and Born charges with their ground state (12 atoms, 4×4×4 k-mesh, further k-points of its own for the field's response): 42 s on 16 vCPUs (AMD EPYC).", "Our DFT code, RPA@r²SCAN dielectric matrix at one q-point with its ground state (12 atoms, 3 k-points, 1,030 empty bands, 150 eV screening cutoff): 44 s on 16 vCPUs (AMD EPYC).", "Our DFT code, DD-RSH-CAM single point (12 atoms, 36 k-points): 2.1 min on 16 vCPUs (AMD EPYC).", "Our DFT code, DD-RSH-CAM's screened stand-in single point with band energies (12 atoms, 36 k-points, bands at 1 k-point): 2.0 min on 16 vCPUs (AMD EPYC).", "Our DFT code, r²SCAN single point (12 atoms, 36 k-points): 7 s on 4 vCPUs (Intel Xeon 6975P-C).", "Our DFT code, HSE06 single point with band energies (12 atoms, 36 k-points, bands at 1 k-point): 80 s on 16 vCPUs (AMD EPYC).", "Our DFT code, r²SCAN single point with band energies (12 atoms, 100 k-points, bands at 4 k-points): 27 s on 4 vCPUs (AMD EPYC).", "Our DFT code, r²SCAN DFPT Γ-point phonons, permittivity and Born charges with their ground state (12 atoms, 4×4×4 k-mesh, further k-points of its own for the field's response): 79 s on 16 vCPUs (AMD EPYC).", "pydefect, finite-size charge corrections, 19 runs: 2 to 3 s each on 4 vCPUs, summing to 41 s.", "Its runs, timed or not, include those on the perfect crystal, and the semilocal search for the defect's structures."]}}